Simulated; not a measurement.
{"fragment": "Rh(acac)3", "formula": "RhC15H21O6", "covered_by": "NH*, 6 in the cell, or 3.8 a nm²", "abbreviations": {"acac": "acetylacetonate, C5H7O2"}, "face": "Rh(111)", "about": "Part of a network of reactions for the thermal atomic layer deposition of Rh on itself. The slab was cut from the crystal at rev-vdW-DF2's lattice (a = 3.811 Å), and is 6.6 Å thick, with its lowest 50% of atoms held. In rev-vdW-DF2's tests of this slab with Cl, CO and an adatom, a finer k-mesh than the energies' moved an energy of adsorption by up to 0.01 eV (0.6%), a wider cell (where the site was the same) by 0.04 eV (2.1%), and more held layers by 0.06 eV (3.0%), where the percentages are of those energies' mean size. The clean slab has no moment in rev-vdW-DF2, but r²SCAN+rVV10 has a magnetic state that is 3 meV an atom lower, which isn't used.", "method": "Plane-wave PAW DFT in our DFT code. rev-vdW-DF2 made the structures and vibrations, from starts that learned potentials proposed, and r²SCAN+rVV10, optB88-vdW and RPBE are single points on those structures. optB88-vdW is close kin to rev-vdW-DF2, so their agreement shows little. RPBE has no dispersion, so it binds large fragments too weakly, to the slab and to each other. A star marks what is adsorbed. Energies are electronic, with no zero-point energy unless they say so. PET-MAD ran with D3 dispersion. The slab is Rh100, with its lowest 50 atoms held, in a cell of 1.57 nm² by 27.5 Å, with a dipole correction. Its k-mesh is 2×2 shifted for structures and 3×3 for energies, which are extrapolated from a Gaussian smearing of 0.2 eV. Each energy had a search for lower electronic states. rev-vdW-DF2's also tested for a magnet, and the other methods have spin only where it found one. In a bond or a structure the slab's atoms are marked (s) and the layer's (l), and z is from the slab's highest atom under the layer alone. Atoms count as bonded within 1.22 times the sum of their covalent radii plus 0.1 Å, and hollows of different stacking aren't told apart. Wavenumbers are with the slab held still, so by the reduced mass the stretch of a bond to one of its atoms is too low, by up to about half where that atom is much the lighter. The layer is held still too, so the stretch of a heavy atom's bond to one of its light atoms can be several times too low. The layer's copies are spectators, and whatever the equation names is added to them. Every structure has that same count, which stay whole on the slab but are arranged anew, and its energy is taken against the layer alone, as its own search arranged it, which needn't be the lowest way. What is added can squeeze the spectators into the rest of a small cell, which can cost more than on a wide face at this coverage. Only a metal atom that is added, bare or in a complex, may bond to spectators, and not if one of its ligands is their like. Any other bond to one counts as another species, and so as another step. Whether such a layer would form, or last at a process's temperature, isn't tested here.", "the_layer_alone_in_rev-vdW-DF2": {"copies_by_their_bonds": {"N to 3 Rh": 6}}, "known_errors": ["Against 9 binding energies of H, O and small molecules on Ru, Rh and Ir, derived from measurements, the mean absolute error was 0.33 eV (29% of the mean size) in rev-vdW-DF2, 0.49 (43%) in r²SCAN+rVV10, 0.33 (29%) in optB88-vdW and 0.29 (25%) in RPBE. In rev-vdW-DF2, all of them were too strong. RPBE's error is mostly that of NH₃ and two alkanes, which it binds too weakly or not at all. In rev-vdW-DF2, 7 differences between them of over 0.2 eV (0.61 on average) were 25% off, and 100% had the right sign. So rev-vdW-DF2 missed our pass mark (0.2 eV and 25%, with differences under 50% off and 85% right in sign). Trends between faces are barely tested. No measured case had a halogen, a precursor or a large ligand, or was on Mo or a compound.", "In all 26 whole reactions that were checked against tabulated enthalpies (of metal halides, carbonyls and RuO₄), all four methods put the way from the gaseous precursor to the film too far uphill, by a mean 1.6 to 1.9 eV a molecule (47% to 57% of the mean size). Their spread doesn't show this error, and how it's shared among the steps is unknown.", "That check is of clean faces. Among spectators only two values were checked, water's binding among O on Ru and CO's barrier to burning among O on Rh (with 0.44 of a layer, against the measured 0.5), and the mean absolute error was 0.18 eV (20% of the mean size) in rev-vdW-DF2, 0.33 (37%) in r²SCAN+rVV10, 0.18 (21%) in optB88-vdW and 0.27 (30%) in RPBE. These are too few for a pass.", "A lower arrangement may exist. A fragment that is no step's reactant has seldom had such a start.", "Of 161 random states and tops on covered faces, a search twice as long from another seed found one lower by over 0.1 eV for 29 (18%), by 1.12 eV at most, and only a higher one for 25. It found one for 1 of the 2 that had none.", "In 14 random cases with no spin in the narrower cells, VASP's r²SCAN+rVV10 gave the saddles' heights over their two ends within 0.008 eV of this program's on average (1.0% of their mean size), and 0.04 eV at worst."], "search": "The learned potential PET-MAD relaxed 56 starts, and then 32 changes to the lowest. The starts brought the free molecule down onto the layer or into a hole in it, or took its poses from the clean face, so a lower form may lie behind a barrier. Another learned potential relaxed the lowest again. DFT relaxed 4 of the proposed structures.", "reaction": "Rh(acac)3(g) → Rh(acac)3*", "its_energy_eV": {"covered": {"rev-vdW-DF2": -1.42, "r²SCAN+rVV10": -2.28, "optB88-vdW": -1.55, "RPBE": 2.83, "range": "5.11 eV, 253% of their mean size (0.86 eV without RPBE)", "signs": "differ, but only by RPBE's"}, "clean": {"rev-vdW-DF2": -2.44, "r²SCAN+rVV10": -3.27, "optB88-vdW": -2.52, "RPBE": 1.55}}, "rise_from_the_clean_face_eV": {"rev-vdW-DF2": 1.02, "r²SCAN+rVV10": 1.0, "optB88-vdW": 0.97, "RPBE": 1.28, "range": "0.31 eV, 29% of their mean size (0.05 eV without RPBE)", "signs": "agree"}, "in_rev-vdW-DF2": {"bonded": "C to 1 Rh (×5); O to 1 Rh (×3)", "bonded_on_the_clean_face": "C to 1 Rh (×5); O to 1 Rh (×3)", "bonds_to_the_slab_Å": {"C8–Rh(s)": [2.19], "C10–Rh(s)": [2.18], "O15–Rh(s)": [2.04], "C34–Rh(s)": [2.16], "O35–Rh(s)": [2.08], "C36–Rh(s)": [2.15], "C38–Rh(s)": [2.21], "O43–Rh(s)": [2.19]}, "own_bonds_Å": {"C2–C6": 1.5, "Rh1–O7": 2.04, "C6–O7": 1.27, "C6–C8": 1.44, "C8–C10": 1.49, "C10–C11": 1.52, "Rh1–O15": 2.07, "C10–O15": 1.41, "C16–C20": 1.51, "Rh1–O21": 2.02, "C20–O21": 1.28, "C20–C22": 1.4, "C22–C24": 1.41, "C24–C25": 1.51, "Rh1–O29": 2.02, "C24–O29": 1.28, "C30–C34": 1.52, "Rh1–O35": 2.05, "C34–O35": 1.41, "C34–C36": 1.47, "C36–C38": 1.44, "C38–C39": 1.51, "Rh1–O43": 2.07, "C38–O43": 1.38}, "bader_charge_e": -0.91, "bader_charges_e": {"Rh1": 1.35, "C2": 0.01, "C6": 0.78, "O7": -1.06, "C8": -0.12, "C10": 0.41, "C11": 0.03, "O15": -0.95, "C16": 0.02, "C20": 0.74, "O21": -1.05, "C22": -0.06, "C24": 0.76, "C25": 0.02, "O29": -1.05, "C30": 0.02, "C34": 0.43, "O35": -0.96, "C36": -0.07, "C38": 0.48, "C39": 0.02, "O43": -0.98}, "work_function_eV": {"the_layer_alone": 4.21, "with_it": 3.42}, "wavenumbers_cm-1": "28 47 57 68 78 86 97 99 106 113 118 123 162 168 176 184 187 200 216 226 228 240 246 246 254 257 261 265 269 294 311 318 335 378 384 394 429 432 436 444 465 476 506 535 540 555 584 594 619 626 649 659 672 675 762 780 798 804 818 852 898 925 932 936 939 988 988 995 1001 1002 1002 1008 1011 1016 1016 1039 1049 1130 1153 1176 1186 1190 1230 1252 1323 1324 1331 1337 1337 1344 1345 1381 1389 1401 1403 1408 1411 1415 1417 1418 1420 1421 1425 1428 1456 1458 1507 1540 2858 2877 2898 2915 2925 2929 2948 2949 2977 2986 2993 3001 3005 3005 3010 3016 3020 3031 3048 3050 3108", "to_the_nearest_spectators_Å": ["H31–H(l) 2.35", "H9–N(l) 2.56", "H13–H(l) 2.59"], "structure_Å": "Rh1 0.00 0.00 3.05; C2 -3.95 1.21 3.44; H3 -4.58 1.90 2.85; H4 -4.12 1.35 4.52; H5 -4.25 0.18 3.18; C6 -2.49 1.38 3.12; O7 -1.69 0.76 3.90; C8 -2.09 2.26 2.05; H9 -2.83 3.09 2.03; C10 -0.69 2.75 1.97; C11 -0.26 3.77 3.02; H12 0.75 4.15 2.81; H13 -0.96 4.62 3.03; H14 -0.27 3.28 4.01; O15 0.24 1.69 1.88; C16 0.30 -2.77 6.30; H17 0.94 -2.82 7.19; H18 0.44 -3.69 5.71; H19 -0.75 -2.75 6.62; C20 0.58 -1.56 5.45; O21 -0.15 -1.50 4.40; C22 1.58 -0.66 5.83; H23 2.13 -0.90 6.74; C24 1.94 0.53 5.17; C25 3.07 1.37 5.71; H26 2.73 2.41 5.84; H27 3.45 0.99 6.67; H28 3.89 1.39 4.98; O29 1.40 1.00 4.11; C30 -2.54 -2.80 2.97; H31 -2.62 -3.90 3.01; H32 -2.28 -2.42 3.97; H33 -3.51 -2.38 2.67; C34 -1.46 -2.39 1.98; O35 -1.36 -0.99 1.87; C36 -0.17 -3.07 2.08; H37 -0.22 -4.08 2.50; C38 1.15 -2.49 2.09; C39 2.27 -3.24 2.78; H40 2.08 -4.32 2.79; H41 3.24 -3.05 2.29; H42 2.35 -2.86 3.82; O43 1.42 -1.14 2.07; Rh(s) -2.27 1.55 -0.01; Rh(s) -0.77 3.74 0.02; Rh(s) 0.50 1.49 -0.13; Rh(s) -2.09 -3.07 0.03; Rh(s) -0.88 -0.76 -0.14; Rh(s) 0.58 -3.15 0.06; Rh(s) 1.87 -0.79 -0.05; H(l) -4.72 -4.58 2.21; N(l) -3.60 5.38 1.21; H(l) -0.83 7.09 2.25"}, "run_times": ["a search for a fragment's layers with the learned potential PET-MAD (162 atoms): 2,649 s on 16 vCPUs (AMD EPYC).", "anneals by molecular dynamics, and relaxations with a learned potential, and not DFT (112 atoms): 134 s on one shared H100.", "relaxations with a learned potential, and not DFT, 2 runs (112 to 155 atoms): 1 to 2 s each on one shared H100.", "rev-vdW-DF2 relaxation of a slab in our DFT code, 8 runs (112 to 155 atoms): 78 to 835 s each on 16 vCPUs (AMD EPYC).", "rev-vdW-DF2 single point on a slab in our DFT code, with a search for lower electronic states, 3 runs (112 atoms): 47 to 1,188 s each on 16 vCPUs (AMD EPYC).", "a search for a fragment's poses with the learned potential PET-MAD (143 atoms): 920 s on 16 vCPUs (AMD EPYC).", "a search for a fragment's poses among spectators with the learned potential PET-MAD, 2 runs (155 atoms): 607 to 804 s each on 16 vCPUs (AMD EPYC).", "r²SCAN+rVV10 single point on a slab in our DFT code, with a search for lower electronic states, 2 runs (112 to 155 atoms): 288 to 670 s each on 16 vCPUs (AMD EPYC).", "optB88-vdW single point on a slab in our DFT code, with a search for lower electronic states, 2 runs (112 to 155 atoms): 104 to 139 s each on 16 vCPUs (AMD EPYC).", "RPBE single point on a slab in our DFT code, with a search for lower electronic states, 2 runs (112 to 155 atoms): 91 to 96 s each on 16 vCPUs (AMD EPYC).", "a run of our DFT code that needed more memory (155 atoms): 369 s on 16 vCPUs (AMD EPYC).", "rev-vdW-DF2 single point on a slab in our DFT code, with a search for lower electronic states (155 atoms): 501 s on 32 vCPUs (AMD EPYC).", "rev-vdW-DF2 force constants of an adsorbate by finite differences in our DFT code, 8 runs (155 atoms): 1,128 to 1,661 s each on 16 vCPUs (AMD EPYC)."]}